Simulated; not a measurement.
{"formula": "NaLi2PdCl6", "space_group": "P1", "property": "refractive index and optical absorption", "method": {"name": "r²SCAN by independent particles, moved to HSE06's gap, without excitons, local fields, phonons or spin–orbit coupling", "program": "dft", "known_error": "We have no test on magnets, and in our tests on 54 other crystals with direct gaps over 1.2 eV, it missed the refractive index measured below the gap by 3% on average."}, "notes": ["The onsets share the error of HSE06's gap. In our one test on a magnet of a 4d or 5d metal HSE06's gap was about 2 eV wider than the measured one, and in 44 magnetic insulators of 3d metals it missed by 0.7 eV on average.", "Coordinates of k are in the reciprocal axes of the conventional cell.", "The remaining notes are on the crystal's structure and ground state.", "r²SCAN can choose the wrong magnetic order, or give one to a crystal that really has none."], "caution": "Some of these results are doubtful; see the notes after them.", "values": {"refractive_index_at_long_wavelengths": 1.98, "electronic_permittivity": 3.91, "refractive_index_at_589_nm": 2.02, "refractive_index_at_589_nm_by_polarisation": {"at 50° from c": 1.97, "at 40° from c": 2.03, "at 33° from a": 2.07}, "birefringence_at_long_wavelengths": 0.089, "birefringence_at_589_nm": 0.097, "abbe_number": null, "onset_of_direct_absorption_at_1_per_μm_eV": 1.94, "onset_above_band_gap_eV": 0.1, "onset_of_direct_absorption_at_10_per_μm_eV": 3.09, "direct_absorption_at_589_nm_per_μm": 1.3, "efficiency_of_an_ideal_solar_cell_0.5_μm_thick_by_direct_absorption_percent": 9.5}, "structure": {"cell": {"a": 6.345, "b": 6.342, "c": 6.89, "alpha": 65.6, "beta": 62.57, "gamma": 62.5}, "sites": [["Na", "1a", 0, 0, 0], ["Li", "1a", 0.2965, 0.2757, 0.1189], ["Li", "1a", 0.8233, 0.8131, 0.5762], ["Pd", "1a", 0.4871, 0.4897, 0.5396], ["Cl", "1a", 0.0982, 0.4336, 0.7797], ["Cl", "1a", 0.2202, 0.8882, 0.3121], ["Cl", "1a", 0.4351, 0.692, 0.7833], ["Cl", "1a", 0.5627, 0.2477, 0.3155], ["Cl", "1a", 0.6795, 0.0912, 0.8049], ["Cl", "1a", 0.8693, 0.5702, 0.316]], "relaxed_in": "r²SCAN", "starting_structure": "a calculated one from the Alexandria database"}, "ground_state": {"method": "r²SCAN", "program": "dft", "energy_above_hull_meV_per_atom": 48, "magnetic_order": "ferromagnetic", "kind_of_order_is_decided_in_this_method": false}, "notes_on_the_results": {"notes": ["Every transition is moved up by 1.08 eV, which makes the least direct gap 1.89 eV, as in HSE06. The band gap in HSE06 is 1.84 eV, and without phonons nothing is absorbed between the two.", "The transition across r²SCAN's least direct gap, at the zone-boundary point k = (0.5, 0, 0), is forbidden or nearly so: its Kane energy 2|p|²/m is under 0.01 eV. The first transition at that point whose mean Kane energy is 1 eV or more lies 3.04 eV higher.", "The polarisations' onsets lie close together: their spread, from where one reaches 1 per μm to where all do, is 0.02 eV.", "Up to 9 eV, the mean ε₂, smoothed by 0.1 eV, has peaks of 0.36 at 2.0 eV, 4.0 at 3.8 eV and 4.2 at 5.4 eV.", "Light of 589 nm lies above the direct gap, so the index there is the real part of a complex one, which we haven't tested and which can change fast with the wavelength. The mean index rises by 0.0747 from 656 to 486 nm, for an Abbe number of 13.7, which doesn't count, since the crystal absorbs at or near those wavelengths.", "Sunlight (AM1.5G) offers 18.4 mA/cm² above the band gap of 1.84 eV, of which a film 500 nm thick on a mirror, with no reflection at its front, absorbs 6.8. With only the radiative loss of a perfect absorber with that gap, a film's efficiency would be 9.5%. That is as uncertain as the absorption near the edge.", "The shift exceeds the gap that it corrects, so the strength of the absorption near the edge is uncertain. Where that absorption is strong, the index is uncertain too, even at long wavelengths. In a magnet one shift for all transitions is crude, and those within an ion's own shell, which colour many such crystals, are missing.", "The remaining notes are on the crystal's structure and ground state.", "The magnetic order is undecided, since the lowest states are too close to rank with confidence.", "The gap depends on the order: in r²SCAN and on the same k-points, another state, with opposed spins and no net moment, has a gap that is 0.07 eV wider.", "Without a U, the gap in r²SCAN of a compound with moments on an open d shell can be several times too narrow."]}, "run_times": {"this_property": ["HSE06 single point with band energies (10 atoms, 48 k-points, bands at 9 k-points, spin-polarised): 53 s on 16 vCPUs (Intel Xeon).", "r²SCAN single point with independent-particle optics (10 atoms, 216 k-points, 84 bands, k·p interpolation between the k-points, spin-polarised): 2.4 min on 16 vCPUs (Intel Xeon).", "r²SCAN single point with independent-particle optics (10 atoms, 216 k-points, 1 k-point for the optics, 20 empty bands, spin-polarised): 66 s on 16 vCPUs (Intel Xeon).", "Together these used 70 vCPU-minutes."]}}